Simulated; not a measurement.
{"formula": "C16H18S2", "space_group": "P-1", "property": "effective masses", "method": {"name": "r²SCAN+rVV10 without spin–orbit coupling or phonons, as the bare bands' conductivity masses, averaged over each edge's carriers at 300 K", "program": "The DFT code and BoltzTraP2 26.3.1"}, "notes": ["A carrier's mass is the harmonic mean over directions.", "The distance to the next band is the least at one k-point, among the states within 0.1 eV of the edge.", "A density-of-states mass gives the effective density of states at 300 K, and can lie under the conductivity mass where a band isn't parabolic.", "Values are capped at 50 mₑ. A heavier mass is only rough, and the interpolation's noise can make it far too light.", "Coordinates of k are in the reciprocal axes of the conventional cell.", "The remaining notes are on the crystal's structure and ground state.", "In a crystal of molecules, the gap in r²SCAN+rVV10 was typically 35 to 45% narrower than by G₀W₀ in our tests."], "caution": "Some of these results are doubtful; see the notes after them.", "structure": {"cell": {"a": 5.48, "b": 7.585, "c": 16.123, "alpha": 95.15, "beta": 95.01, "gamma": 90.41}, "sites": [["C", "2i", 0.0219, 0.1834, 0.0788], ["C", "2i", 0.0549, 0.1258, 0.2482], ["C", "2i", 0.1317, 0.4994, 0.5196], ["C", "2i", 0.1446, 0.7844, 0.7873], ["C", "2i", 0.1452, 0.4337, 0.6064], ["C", "2i", 0.1601, 0.7554, 0.8713], ["C", "2i", 0.2205, 0.0947, 0.1141], ["C", "2i", 0.2388, 0.0653, 0.1984], ["C", "2i", 0.2561, 0.294, 0.7782], ["C", "2i", 0.261, 0.2524, 0.8606], ["C", "2i", 0.3495, 0.5985, 0.1074], ["C", "2i", 0.3628, 0.0439, 0.389], ["C", "2i", 0.3521, 0.5559, 0.1894], ["C", "2i", 0.371, 0.019, 0.4818], ["C", "2i", 0.4498, 0.3905, 0.7529], ["C", "2i", 0.4568, 0.3063, 0.9182], ["H", "2i", 0.009, 0.2049, 0.013], ["H", "2i", 0.0352, 0.5164, 0.6475], ["H", "2i", 0.0787, 0.2967, 0.6033], ["H", "2i", 0.1022, 0.2495, 0.7345], ["H", "2i", 0.1097, 0.1762, 0.8789], ["H", "2i", 0.2105, 0.6333, 0.524], ["H", "2i", 0.2419, 0.4159, 0.4788], ["H", "2i", 0.1961, 0.5539, 0.0631], ["H", "2i", 0.2027, 0.4786, 0.2082], ["H", "2i", 0.2871, 0.7361, 0.7488], ["H", "2i", 0.2476, 0.9097, 0.4912], ["H", "2i", 0.3139, 0.6821, 0.8968], ["H", "2i", 0.3635, 0.0454, 0.0762], ["H", "2i", 0.3035, 0.1372, 0.5161], ["H", "2i", 0.3942, -0.0062, 0.2239], ["H", "2i", 0.4223, 0.9233, 0.3547], ["H", "2i", 0.4578, 0.2749, 0.9825], ["H", "2i", 0.479, 0.1553, 0.3773], ["S", "2i", 0.0486, 0.0908, 0.3543], ["S", "2i", 0.4625, 0.4489, 0.6499]], "relaxed_in": "r²SCAN+rVV10", "starting_structure": "a measured one from the Crystallography Open Database"}, "values": {"electron_mass_mₑ": 1.9, "electron_masses_by_direction_mₑ": {"at 4° from a": 0.89, "at 5° from b": 2.3, "normal to the ab plane": "over 50"}, "electron_density_of_states_mass_mₑ": 2.4, "effective_density_of_conduction_states_at_300_K_per_cm3": 9.4e+19, "conduction_bottom_at": "zone-boundary point k = (0, 0, 0.5)", "distance_to_the_next_conduction_band_eV": 0.04, "hole_mass_mₑ": 5.2, "hole_masses_by_direction_mₑ": {"at 27° from [110]": 3.0, "at 11° from [1−10]": 5.7, "at 6° from the normal to the ab plane": 17}, "hole_density_of_states_mass_mₑ": 4.5, "effective_density_of_valence_states_at_300_K_per_cm3": 2.4e+20, "valence_top_at": "Γ", "distance_to_the_next_valence_band_eV": 0.03}, "ground_state": {"method": "r²SCAN+rVV10", "program": "dft", "energy_above_hull_meV_per_atom": 117, "magnetic_order": "none"}, "notes_on_the_results": {"notes": ["Electrons, whose edge lies at the zone-boundary point k = (0, 0, 0.5): 0.89 mₑ at 4° from a, 2.32 at 5° from b and 190 normal to the ab plane, with a harmonic mean of 1.92. Their density-of-states mass, with all bands and valleys, is 2.41 mₑ. At the edge's own wavevector, the next band lies 0.06 eV higher. Among the states within 0.1 eV of the edge, that vertical distance falls to about 0.04 eV.", "The valence band comes within 0.02 eV of its top at the zone-boundary point k = (0, 0, 0.5) too.", "The remaining notes are on the crystal's structure and ground state.", "Its volume ends 8% smaller than in the measured structure from which it began. The calculation leaves out thermal and zero-point expansion."], "on_the_method": {"known_error": "We have no test on crystals of molecules or on bands as narrow as its holes', whose masses depend strongly on the functional, and whose real carriers often hop as small polarons."}}, "run_times": {"this_property": ["r²SCAN+rVV10 single point with band energies, 6 runs (72 atoms, 18 k-points): from 10 s (bands at 1 k-point) to 49 s (bands at 320 k-points) on 16 vCPUs (AMD EPYC), summing to 3.1 min.", "BoltzTraP2, band interpolation and Boltzmann transport (72 atoms, 8 bands, 506 irreducible k-points): 5 s on 4 vCPUs (AMD EPYC).", "Together these used 50 vCPU-minutes."]}}